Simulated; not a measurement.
{"formula": "SrCa2SnTe4", "space_group": "P2/m", "property": "effective masses", "method": {"name": "r²SCAN+rVV10 without spin–orbit coupling or phonons, as the bare bands' conductivity masses, averaged over each edge's carriers at 300 K", "program": "The DFT code and BoltzTraP2 26.3.1", "known_error": "In our tests against HSE06 with spin–orbit coupling, r²SCAN's mean masses were 8% off for the electrons of 12 semiconductors and 13% off for the holes of nine, which were mostly too light."}, "notes": ["A carrier's mass is the harmonic mean over directions.", "The distance to the next band is the least at one k-point, among the states within 0.1 eV of the edge.", "Spin–orbit coupling on its heavy atoms can change the masses markedly.", "Coordinates of k are in the reciprocal axes of the conventional cell.", "The remaining notes are on the crystal's structure and ground state.", "The gap in r²SCAN+rVV10 is typically 20 to 30% too narrow, by our tests."], "caution": "Some of these results are doubtful; see the notes after them.", "values": {"electron_mass_mₑ": 0.39, "electron_masses_by_direction_mₑ": {"along b": 0.31, "at 2° from [101]": 0.35, "at 2° from [10−1]": 0.65}, "electron_density_of_states_mass_mₑ": 0.67, "effective_density_of_conduction_states_at_300_K_per_cm3": 1.4e+19, "conduction_bottom_at": "Γ", "distance_to_the_next_conduction_band_eV": 0.01, "hole_mass_mₑ": 1.2, "hole_masses_by_direction_mₑ": {"at 14° from [101]": 0.55, "along b": 1.8, "at 15° from [10−1]": 5.8}, "hole_density_of_states_mass_mₑ": 2.2, "effective_density_of_valence_states_at_300_K_per_cm3": 8e+19, "valence_top_at": "zone-boundary point k = (0, 0, 0.5)", "distance_to_the_next_valence_band_eV": 0.54}, "structure": {"cell": {"a": 7.885, "b": 4.548, "c": 7.912, "beta": 109.41}, "sites": [["Sr", "1a", 0, 0, 0], ["Ca", "1f", 0, 0.5, 0.5], ["Ca", "1g", 0.5, 0, 0.5], ["Sn", "1e", 0.5, 0.5, 0], ["Te", "2m", 0.2536, 0, 0.7444], ["Te", "2n", 0.2584, 0.5, 0.2593]], "relaxed_in": "r²SCAN+rVV10", "starting_structure": "a calculated one from the Alexandria database"}, "ground_state": {"method": "r²SCAN+rVV10", "program": "dft", "energy_above_hull_meV_per_atom": 35, "magnetic_order": "none"}, "notes_on_the_results": {"notes": ["HSE06 puts the conduction bottom at zone-boundary point k = (0.5, 0, 0), so the electrons' masses may differ from these.", "With spin–orbit coupling the conduction bottom is at the zone-boundary point k = (0.5, 0, 0), so the electrons' masses may differ from these."]}, "run_times": {"this_property": ["r²SCAN+rVV10 single point with band energies, 5 runs (8 atoms, 32 k-points): from 10 s (bands at 72 k-points) to 16 s (bands at 260 k-points) on 16 vCPUs (AMD EPYC), summing to 61 s.", "r²SCAN+rVV10 single point with band energies (8 atoms, 32 k-points, bands at 51 k-points): 19 s on 4 vCPUs (AMD EPYC).", "BoltzTraP2, band interpolation and Boltzmann transport (8 atoms, 6 bands, 634 irreducible k-points): 29 s on 4 vCPUs (AMD EPYC).", "Together these used 19 vCPU-minutes."]}}